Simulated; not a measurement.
{"material": "LaPb₃ on ZnO(10-10)", "family": "contacts to zinc oxide and gallium oxide", "design": {"semiconductor": "ZnO", "face": "(10-10)", "contact": "LaPb3"}, "name": "LaPb₃ on ZnO(10-10)", "semiconductor": "ZnO", "semiconductor_face": "(10-10)", "contact": "LaPb3", "contact_structure": "relaxed from COD 1538830", "contact_space_group": "Pm-3m", "spin": "none, so any magnetic order is left out", "terminating_element": null, "segregated_element": null, "method": "Periodic cells of alternating semiconductor and contact, each with two interfaces and its own orientation of the contact, which takes the strain. The learned potential PET-MAD chose each cell's endings and arrangement. Our DFT code then relaxed all but the semiconductor's middle in r²SCAN (PAW, 480 eV). A barrier joins r²SCAN's Fermi level to the bulk's HSE06 band edges through the electrostatic potential in that middle, with spin–orbit coupling in the valence edge. It and the interface energy are means of the cell's two interfaces. The interface energy is against the bulk semiconductor and the strained contact, whose strain energy is the learned potential's, at the chemical potentials given, which are in the middle of any range that is left free, and against the pure element for any added atoms. That with no reservoir has each cell at the potentials that favour it least, of those that the two crystals allow. A relaxation has settled once its forces are under 0.12 eV/Å and the next step promises under 0.03 eV, or once they are under 0.35 eV/Å and two steps have gained under 0.03 eV.", "check_against_measurements": {"summary": "This method failed its comparison with measurements on such contacts. Against published electron barriers of 28 contacts on ZnO and β-Ga₂O₃, it was 0.57 eV off (root mean square), and 0.28 eV too low on average. The difference between two contacts was 0.75 eV off, which is worse than the 0.25 eV of predicting none, as it makes barriers vary with the metal far more than measured ones do. Compounds and interface energies are unchecked. That comparison came before the search was made to favour stoichiometric faces, and a rerun of most of its cases was still worse than predicting none. The calculated gaps of ZnO and β-Ga₂O₃ are only 2.50 and 4.19 eV, against a measured 3.35 (as quoted in Allen's thesis, University of Canterbury, 2008) and 4.88 (as quoted by Mock et al., Physical Review B 96, 245205, 2017), so hole barriers are probably too low. So these values are this method's, and aren't known to be a real contact's.", "properties": {}}, "notes": ["every interface is clean and at 0 K; the search lets the outer 3 to 4 Å of each crystal mix, which for a reactive metal can take up most or all of the contact, as that may be only 11 Å thick", "the search is short and can miss the lowest arrangement, and the barriers have no image lowering or band bending", "the k-mesh is shifted to leave out the zone's centre, so states at a band's very edge aren't sampled; a negative barrier means that the Fermi level lies in the band, and its size is rough", "VASP supplied the band edges' small steps from the k-mesh to the true extrema, and the spin–orbit shift", "in choosing the cells, any more or less O than a stoichiometric face has was priced at whichever end of the semiconductor's range of chemical potentials favours it least"], "caution": "Some of these results are doubtful; see the notes after them.", "electron_barrier_eV": -0.11, "hole_barrier_eV": 2.61, "hse06_band_gap_eV": 2.5, "interface_energy_J_per_m2": -1.48, "interface_energy_with_no_reservoir_J_per_m2": 0.04, "values_are": "means over the cells", "cells_without_a_result": 0, "barrier_standard_error_eV": 0.36, "barrier_standard_error_is": "from the difference between a cell's two interfaces", "chemical_potentials_against_the_elements_eV": {"Zn": -1.64, "O": -1.64, "La": -1.1, "Pb": -0.37}, "cells": [{"contact_face": "(100)", "contact_strains_percent": [5.6, -1.8], "area_angstrom2": 50.8, "formula": "La11O48Pb20Zn45", "electron_barrier_eV": -0.11, "hole_barrier_eV": 2.61, "interface_energy_J_per_m2": -1.48, "rough_electron_barriers_at_the_semiconductors_upper_and_lower_faces_from_the_field_in_its_middle_eV": [0.25, -0.47], "k_mesh": [6, 4, 1], "largest_force_eV_per_angstrom": 0.038, "relaxation_settled": true, "thickest_mixed_layer_angstrom": 2.0, "contact_atoms": 31, "contact_atoms_over_3.6_angstrom_from_the_semiconductors": 19, "structure_from_the_learned_potential": {"lattice_angstrom": [[0.0, 5.226, 0.0], [-9.716, 0.0, 0.0], [-0.643, 2.333, 41.06]], "species": ["Pb", "Pb", "Pb", "Pb", "Pb", "Pb", "La", "La", "O", "Zn", "O", "O", "La", "Zn", "O", "Zn", "Zn", "Zn", "O", "O", "O", "O", "Zn", "O", "Zn", "Zn", "O", "Zn", "Zn", "O", "O", "Zn", "Zn", "O", "Zn", "O", "Zn", "O", "Zn", "O", "Zn", "O", "Zn", "O", "Zn", "O", "Zn", "O", "Zn", "O", "Zn", "O", "Zn", "O", "Zn", "O", "Zn", "O", "Zn", "O", "Zn", "O", "Zn", "O", "Zn", "O", "Zn", "O", "Zn", "O", "Zn", "O", "Zn", "O", "Zn", "O", "Zn", "O", "Zn", "O", "Zn", "Zn", "Zn", "O", "O", "O", "Zn", "Zn", "O", "Zn", "O", "O", "Zn", "O", "Zn", "O", "O", "Zn", "Zn", "La", "La", "O", "O", "O", "La", "La", "Pb", "Pb", "Pb", "Pb", "Pb", "Pb", "La", "La", "Pb", "Pb", "Pb", "Pb", "Pb", "Pb", "La", "La", "Pb", "Pb"], "cartesian_positions_angstrom": [[-0.85, 0.277, -15.406], [-5.84, 0.353, -15.369], [-8.175, 3.023, -15.23], [-3.396, 3.012, -15.237], [-3.713, 0.3, -13.043], [-7.976, 0.24, -12.911], [-0.926, 2.728, -12.768], [-5.762, 2.913, -12.556], [-0.823, 4.909, -12.251], [-5.034, 5.215, -10.455], [-1.553, 2.613, -10.421], [-5.044, 3.151, -10.365], [-1.579, 5.09, -10.151], [-7.987, 4.702, -10.054], [-6.526, 0.59, -9.34], [-3.431, 2.508, -9.42], [-9.321, 2.567, -9.39], [-6.708, 2.566, -9.344], [-3.575, 0.572, -9.248], [-9.384, 0.621, -9.196], [-3.233, 3.214, -7.596], [-0.014, 3.219, -7.538], [-6.459, 5.207, -7.442], [-6.473, 3.218, -7.491], [-3.329, 5.179, -7.371], [-9.644, 5.186, -7.316], [-1.637, 0.591, -6.594], [-1.631, 2.587, -6.582], [-4.852, 2.607, -6.547], [-8.047, 0.632, -6.479], [-4.89, 0.636, -6.482], [-8.095, 2.605, -6.523], [-4.865, -0.01, -4.613], [-4.852, 3.242, -4.695], [-1.622, -0.004, -4.656], [-1.621, 3.234, -4.725], [-8.089, -0.008, -4.61], [-8.101, 3.245, -4.682], [-6.478, 2.62, -3.74], [-6.478, 0.64, -3.74], [-3.239, 2.62, -3.74], [-3.239, 0.64, -3.74], [0.0, 2.62, -3.74], [0.0, 0.64, -3.74], [-3.239, 0.008, -1.87], [-3.239, 3.253, -1.87], [0.0, 0.008, -1.87], [0.0, 3.253, -1.87], [-6.478, 0.008, -1.87], [-6.478, 3.253, -1.87], [-4.858, 2.62, -0.935], [-4.858, 0.64, -0.935], [-1.619, 2.62, -0.935], [-1.619, 0.64, -0.935], [-8.097, 2.62, -0.935], [-8.097, 0.64, -0.935], [-1.619, 0.008, 0.935], [-1.619, 3.253, 0.935], [-8.097, 0.008, 0.935], [-8.097, 3.253, 0.935], [-4.858, 0.008, 0.935], [-4.858, 3.253, 0.935], [-3.239, 2.62, 1.87], [-3.239, 0.64, 1.87], [0.0, 2.62, 1.87], [0.0, 0.64, 1.87], [-6.478, 2.62, 1.87], [-6.478, 0.64, 1.87], [0.0, 0.008, 3.74], [0.0, 3.253, 3.74], [-6.478, 0.008, 3.74], [-6.478, 3.253, 3.74], [-3.239, 0.008, 3.74], [-3.239, 3.253, 3.74], [-1.62, 2.622, 4.636], [-1.621, 0.642, 4.691], [-8.098, 2.606, 4.63], [-8.094, 0.626, 4.7], [-4.857, 2.613, 4.64], [-4.857, 0.63, 4.706], [-4.811, 5.19, 6.529], [-8.115, 5.184, 6.528], [-1.633, 5.235, 6.526], [-1.632, 3.259, 6.519], [-8.093, 3.213, 6.528], [-4.862, 3.214, 6.547], [-6.487, 2.538, 7.4], [-0.017, 2.621, 7.416], [-9.7, 0.636, 7.496], [-3.227, 2.619, 7.452], [-6.473, 0.552, 7.52], [-3.25, 0.631, 7.561], [-6.276, 4.989, 9.214], [-0.088, 3.326, 9.265], [-0.384, 0.026, 9.314], [-3.175, 3.337, 9.302], [-6.528, 3.081, 9.31], [-2.824, 0.043, 9.409], [-1.657, 2.429, 10.396], [-8.32, 2.435, 10.775], [-4.738, 2.509, 10.808], [-5.641, 0.35, 10.901], [-8.632, 0.1, 11.674], [-6.581, 2.98, 12.177], [-1.019, 0.068, 12.575], [-6.672, 5.082, 13.004], [-3.418, 2.643, 13.766], [-9.121, 2.647, 14.108], [-3.93, 5.239, 15.762], [-6.357, 2.608, 15.905], [-8.943, 5.256, 15.996], [-1.626, 2.61, 16.237], [-1.625, 5.251, 18.555], [-6.399, 5.274, 18.432], [-4.104, 2.657, 18.522], [-8.742, 2.654, 18.53], [-4.036, 0.07, 20.919], [-8.842, 0.066, 20.865], [-1.586, 2.65, 20.865], [-6.414, 2.662, 20.914], [-1.576, 5.262, 23.278], [-6.445, 5.261, 23.309], [-3.946, 2.653, 23.378], [-8.939, 2.642, 23.286]]}, "structure_relaxed_in_r2scan": {"lattice_angstrom": [[0.0, 5.226, 0.0], [-9.716, 0.0, 0.0], [-0.597, 2.217, 41.32]], "species": ["Pb", "Pb", "Pb", "Pb", "Pb", "Pb", "La", "La", "O", "Zn", "O", "O", "La", "Zn", "O", "Zn", "Zn", "Zn", "O", "O", "O", "O", "Zn", "O", "Zn", "Zn", "O", "Zn", "Zn", "O", "O", "Zn", "Zn", "O", "Zn", "O", "Zn", "O", "Zn", "O", "Zn", "O", "Zn", "O", "Zn", "O", "Zn", "O", "Zn", "O", "Zn", "O", "Zn", "O", "Zn", "O", "Zn", "O", "Zn", "O", "Zn", "O", "Zn", "O", "Zn", "O", "Zn", "O", "Zn", "O", "Zn", "O", "Zn", "O", "Zn", "O", "Zn", "O", "Zn", "O", "Zn", "Zn", "Zn", "O", "O", "O", "Zn", "Zn", "O", "Zn", "O", "O", "Zn", "O", "Zn", "O", "O", "Zn", "Zn", "La", "La", "O", "O", "O", "La", "La", "Pb", "Pb", "Pb", "Pb", "Pb", "Pb", "La", "La", "Pb", "Pb", "Pb", "Pb", "Pb", "Pb", "La", "La", "Pb", "Pb"], "cartesian_positions_angstrom": [[-0.919, 0.364, -15.503], [-5.877, 0.417, -15.368], [-8.236, 3.169, -15.292], [-3.504, 3.155, -15.296], [-3.734, 0.365, -13.022], [-8.091, 0.267, -12.908], [-0.997, 2.734, -12.836], [-5.812, 2.976, -12.534], [-0.695, 4.861, -12.276], [-5.016, 5.258, -10.471], [-1.536, 2.658, -10.429], [-5.062, 3.16, -10.358], [-1.573, 5.141, -10.231], [-7.954, 4.703, -10.109], [-6.507, 0.597, -9.324], [-3.428, 2.519, -9.439], [-9.308, 2.563, -9.403], [-6.724, 2.563, -9.333], [-3.551, 0.583, -9.248], [-9.378, 0.603, -9.218], [-3.238, 3.21, -7.595], [-0.006, 3.216, -7.531], [-6.455, 5.21, -7.455], [-6.469, 3.223, -7.475], [-3.32, 5.18, -7.391], [-9.636, 5.187, -7.35], [-1.627, 0.592, -6.592], [-1.627, 2.586, -6.598], [-4.848, 2.601, -6.554], [-8.047, 0.634, -6.481], [-4.881, 0.631, -6.48], [-8.096, 2.608, -6.53], [-4.864, -0.011, -4.624], [-4.852, 3.24, -4.692], [-1.621, -0.004, -4.671], [-1.623, 3.234, -4.725], [-8.089, -0.006, -4.625], [-8.1, 3.246, -4.676], [-6.478, 2.62, -3.74], [-6.478, 0.64, -3.74], [-3.239, 2.62, -3.74], [-3.239, 0.64, -3.74], [0.0, 2.62, -3.74], [0.0, 0.64, -3.74], [-3.239, 0.008, -1.87], [-3.239, 3.253, -1.87], [0.0, 0.008, -1.87], [0.0, 3.253, -1.87], [-6.478, 0.008, -1.87], [-6.478, 3.253, -1.87], [-4.858, 2.62, -0.935], [-4.858, 0.64, -0.935], [-1.619, 2.62, -0.935], [-1.619, 0.64, -0.935], [-8.097, 2.62, -0.935], [-8.097, 0.64, -0.935], [-1.619, 0.008, 0.935], [-1.619, 3.253, 0.935], [-8.097, 0.008, 0.935], [-8.097, 3.253, 0.935], [-4.858, 0.008, 0.935], [-4.858, 3.253, 0.935], [-3.239, 2.62, 1.87], [-3.239, 0.64, 1.87], [0.0, 2.62, 1.87], [0.0, 0.64, 1.87], [-6.478, 2.62, 1.87], [-6.478, 0.64, 1.87], [0.0, 0.008, 3.74], [0.0, 3.253, 3.74], [-6.478, 0.008, 3.74], [-6.478, 3.253, 3.74], [-3.239, 0.008, 3.74], [-3.239, 3.253, 3.74], [-1.617, 2.609, 4.629], [-1.613, 0.64, 4.636], [-8.095, 2.612, 4.676], [-8.095, 0.627, 4.716], [-4.862, 2.618, 4.664], [-4.86, 0.639, 4.665], [-4.849, 5.233, 6.53], [-8.063, 5.241, 6.624], [-1.565, 5.211, 6.477], [-1.583, 3.244, 6.472], [-8.066, 3.261, 6.539], [-4.842, 3.25, 6.528], [-6.453, 2.656, 7.493], [0.016, 2.631, 7.428], [-9.712, 0.652, 7.52], [-3.196, 2.574, 7.382], [-6.435, 0.676, 7.543], [-3.181, 0.597, 7.384], [-5.858, 5.28, 9.356], [-0.111, 3.388, 9.232], [-0.729, 0.02, 9.268], [-3.064, 3.167, 9.226], [-6.457, 3.402, 9.315], [-3.344, -0.022, 9.312], [-1.569, 2.323, 10.22], [-8.2, 2.83, 10.802], [-4.734, 2.629, 10.77], [-6.536, 1.04, 10.944], [-8.93, -0.226, 11.907], [-6.389, 3.482, 12.219], [-1.185, 0.056, 12.609], [-6.837, 5.394, 13.084], [-3.781, 2.567, 14.034], [-9.165, 2.605, 14.252], [-4.017, 5.162, 15.938], [-6.445, 2.585, 16.083], [-9.037, 5.2, 16.118], [-1.706, 2.524, 16.302], [-1.658, 5.175, 18.715], [-6.446, 5.22, 18.591], [-4.092, 2.596, 18.724], [-8.876, 2.593, 18.708], [-4.081, -0.02, 21.079], [-8.88, -0.018, 21.032], [-1.596, 2.594, 21.1], [-6.461, 2.617, 21.04], [-1.614, 5.247, 23.47], [-6.492, 5.198, 23.48], [-4.01, 2.619, 23.566], [-8.934, 2.606, 23.509]]}}], "notes_on_the_results": {"notes": ["in cell 1 one or more of the contact's atoms have at least four O neighbours, as in their oxide, which the mixed layer's thickness can miss; the barrier is that of this reacted interface", "at electron barriers under 0.37 eV the Fermi level is inside r²SCAN's own conduction band, whose electrons may hold the barrier up", "in its cell the two crystals have mixed, so the interface isn't abrupt: the barrier there is that of the mixed layer found, and not of the contact's own crystal and face, and the interface energy includes the heat of that reaction, as far as this thin cell and short search let it go", "the search could add or remove atoms at the chemical potentials given, as if from a reservoir, and the interface energy includes what that gained; had the two crystals been their only source, with pure elements left over, the same cells would give 0.04 J/m², or less if those elements reacted in turn"]}, "run_times": ["structure search with the learned potential PET-MAD (124 atoms): 460 s on 16 vCPUs (Intel Xeon).", "r²SCAN relaxation in our DFT code (124 atoms): 300 s on 16 vCPUs (Intel Xeon).", "r²SCAN single point in our DFT code (124 atoms): 1,050 s on 16 vCPUs (Intel Xeon)."]}